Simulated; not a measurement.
{"series": "Binding of F⁻, to give M(IV) with 2 × fluoride, at a net charge of +2", "what_changes": "the element M", "about": "These values are gathered from the members' own records, and the series may have further members that aren't given here. A pair of members is compared in the methods that have both. The methods disagree on it if two put it in opposite orders, each by more than any stated margin, and it's otherwise too close to tell if one is within that margin. Signs are counted likewise. A percentage is null where the mean size is within the margin. Agreement between methods doesn't show that they're right.", "quantities": [{"quantity": "log₁₀ K of binding, with 12 outer waters", "methods_and_checks": ["Single points in def2-TZVPD and SMD water, with any CCSD(T) in a local approximation (DLPNO) and near its basis limit, on B3LYP-D4's structures and vibrations of the lowest forms that a learned potential proposed, at 25 °C. Any CCSD(T) has ωB97M-V's outer waters. All methods share their arrangements, which scatter by about 6 kJ/mol a solute, so small differences between members may be chance. Against 553 binding constants that were measured, or follow from measured constants, ωB97M-V's values with 12 outer waters were 2.5 powers of ten off on average (50% of their mean size), with a mean error of +1.8. The other methods' average misses were: PBE0-D3(BJ) 3.3, r²SCAN-D4 2.9, CCSD(T) 2.5 (on 131). Between like-charged cases that differ only in the ion or the ligand, the 2741 changes were off by 67% of their measured mean size, and 92% of the 1754 of a power of ten or more had the right sign. Within one oxidation state, the 2708 changes were off by 67% of their measured mean size, and 92% of the 1736 of a power of ten or more had the right sign. The check of ωB97M-V, whose marks were 2 powers of ten, 50% and 85%, was missed.", {"for": ["Ti"], "about": "The local approximation can err more for a metal's oxo ions than for other species. On seven such reactions it was within 0.04 eV of canonical CCSD(T) for four, and off by 1.0, 2.2 and 2.3 powers of ten for the rest, the last being for HMnO₄'s pKa with no outer waters, which it puts at −2.0 against the canonical −4.3 (about 50% off)."}], "members": [{"member": "Ti", "note": "[TiF(H₂O)₅]³⁺ + F⁻ ⇌ [TiF₂(H₂O)₄]²⁺ + H₂O.", "ωB97M-V": 10.8, "PBE0-D3(BJ)": 10.1, "r²SCAN-D4": 10.0, "CCSD(T)": 13.0}, {"member": "Zr", "note": "[ZrF(H₂O)₇]³⁺ + F⁻ ⇌ [ZrF₂(H₂O)₆]²⁺ + H₂O.", "ωB97M-V": 8.8, "PBE0-D3(BJ)": 8.8, "r²SCAN-D4": 8.4, "CCSD(T)": 11.0}, {"member": "Sn", "note": "[SnF(H₂O)₅]³⁺ + F⁻ ⇌ [SnF₂(H₂O)₄]²⁺ + H₂O.", "ωB97M-V": 8.3, "PBE0-D3(BJ)": 7.6, "r²SCAN-D4": 8.2, "CCSD(T)": 10.5}, {"member": "Ce", "note": "[CeF(H₂O)₇]³⁺ + F⁻ ⇌ [CeF₂(H₂O)₆]²⁺ + H₂O.", "ωB97M-V": 8.5, "PBE0-D3(BJ)": 8.4, "r²SCAN-D4": 8.2}, {"member": "Hf", "note": "[HfF(H₂O)₇]³⁺ + F⁻ ⇌ [HfF₂(H₂O)₆]²⁺ + H₂O.", "ωB97M-V": 5.4, "PBE0-D3(BJ)": 4.2, "r²SCAN-D4": 4.7, "CCSD(T)": 7.9}], "agreement": {"margin": 0.5, "all methods": {"on_each_member's_sign": {"agree": 5, "disagree": 0}, "on_each_pair's_order": {"agree": 7, "disagree": 0, "too_close_to_tell": 3}}, "PBE0-D3(BJ) against ωB97M-V": {"on_each_member's_sign": {"agree": 5, "disagree": 0}, "on_each_pair's_order": {"agree": 7, "disagree": 0, "too_close_to_tell": 3}, "mean_difference": -0.54, "mean_absolute_difference_as_percent_of_the_mean_size": 6.5, "mean_absolute_difference_in_changes_between_members_as_percent_of_their_mean_size": 26.5}, "r²SCAN-D4 against ωB97M-V": {"on_each_member's_sign": {"agree": 5, "disagree": 0}, "on_each_pair's_order": {"agree": 7, "disagree": 0, "too_close_to_tell": 3}, "mean_difference": -0.46, "mean_absolute_difference_as_percent_of_the_mean_size": 5.5, "mean_absolute_difference_in_changes_between_members_as_percent_of_their_mean_size": 15.9}, "CCSD(T) against ωB97M-V": {"on_each_member's_sign": {"agree": 4, "disagree": 0}, "on_each_pair's_order": {"agree": 5, "disagree": 0, "too_close_to_tell": 1}, "mean_difference": 2.27, "mean_absolute_difference_as_percent_of_the_mean_size": 27.3, "mean_absolute_difference_in_changes_between_members_as_percent_of_their_mean_size": 5.4}}}, {"quantity": "log₁₀ K of binding, with no outer waters", "methods_and_checks": ["Single points in def2-TZVPD and SMD water, with any CCSD(T) in a local approximation (DLPNO) and near its basis limit, on B3LYP-D4's structures and vibrations of the lowest forms that a learned potential proposed, at 25 °C. Each species' form was chosen by ωB97M-V, allowing for outer waters, and so needn't be its lowest without them, or in another method. Against 553 binding constants that were measured, or follow from measured constants, ωB97M-V's values with no outer waters were 9.3 powers of ten off on average (185% of their mean size), with a mean error of +9.3. The other methods' average misses were: PBE0-D3(BJ) 10.0, r²SCAN-D4 10.1, LC-ωPBE-D3(BJ) 10.4, CCSD(T) 9.1 (on 188). Between like-charged cases that differ only in the ion or the ligand, the 2741 changes were off by 121% of their measured mean size, and 93% of the 1754 of a power of ten or more had the right sign. Within one oxidation state, the 2708 changes were off by 120% of their measured mean size, and 93% of the 1736 of a power of ten or more had the right sign. The check of ωB97M-V, whose marks were 2 powers of ten, 50% and 85%, was missed.", {"for": ["Ti"], "about": "The local approximation can err more for a metal's oxo ions than for other species. On seven such reactions it was within 0.04 eV of canonical CCSD(T) for four, and off by 1.0, 2.2 and 2.3 powers of ten for the rest, the last being for HMnO₄'s pKa with no outer waters, which it puts at −2.0 against the canonical −4.3 (about 50% off)."}], "members": [{"member": "Ti", "note": "[TiF(H₂O)₅]³⁺ + F⁻ ⇌ [TiF₂(H₂O)₄]²⁺ + H₂O.", "ωB97M-V": 35.4, "PBE0-D3(BJ)": 35.5, "r²SCAN-D4": 36.8, "LC-ωPBE-D3(BJ)": 34.9, "CCSD(T)": 37.6}, {"member": "Zr", "note": "[ZrF(H₂O)₇]³⁺ + F⁻ ⇌ [ZrF₂(H₂O)₆]²⁺ + H₂O.", "ωB97M-V": 27.2, "PBE0-D3(BJ)": 27.3, "r²SCAN-D4": 28.7, "LC-ωPBE-D3(BJ)": 26.3, "CCSD(T)": 29.4}, {"member": "Sn", "note": "[SnF(H₂O)₅]³⁺ + F⁻ ⇌ [SnF₂(H₂O)₄]²⁺ + H₂O.", "ωB97M-V": 29.1, "PBE0-D3(BJ)": 29.2, "r²SCAN-D4": 30.6, "LC-ωPBE-D3(BJ)": 28.1, "CCSD(T)": 31.3}, {"member": "Ce", "note": "[CeF(H₂O)₇]³⁺ + F⁻ ⇌ [CeF₂(H₂O)₇]²⁺.", "ωB97M-V": 23.3, "PBE0-D3(BJ)": 22.7, "r²SCAN-D4": 25.2, "LC-ωPBE-D3(BJ)": 21.8}, {"member": "Hf", "note": "[HfF(H₂O)₇]³⁺ + F⁻ ⇌ [HfF₂(H₂O)₆]²⁺ + H₂O.", "ωB97M-V": 27.0, "PBE0-D3(BJ)": 27.2, "r²SCAN-D4": 28.5, "LC-ωPBE-D3(BJ)": 26.2, "CCSD(T)": 29.5}], "agreement": {"margin": 0.5, "all methods": {"on_each_member's_sign": {"agree": 5, "disagree": 0}, "on_each_pair's_order": {"agree": 9, "disagree": 0, "too_close_to_tell": 1}}, "PBE0-D3(BJ) against ωB97M-V": {"on_each_member's_sign": {"agree": 5, "disagree": 0}, "on_each_pair's_order": {"agree": 9, "disagree": 0, "too_close_to_tell": 1}, "mean_difference": -0.02, "mean_absolute_difference_as_percent_of_the_mean_size": 0.8, "mean_absolute_difference_in_changes_between_members_as_percent_of_their_mean_size": 6.1}, "r²SCAN-D4 against ωB97M-V": {"on_each_member's_sign": {"agree": 5, "disagree": 0}, "on_each_pair's_order": {"agree": 9, "disagree": 0, "too_close_to_tell": 1}, "mean_difference": 1.56, "mean_absolute_difference_as_percent_of_the_mean_size": 5.5, "mean_absolute_difference_in_changes_between_members_as_percent_of_their_mean_size": 3.8}, "LC-ωPBE-D3(BJ) against ωB97M-V": {"on_each_member's_sign": {"agree": 5, "disagree": 0}, "on_each_pair's_order": {"agree": 9, "disagree": 0, "too_close_to_tell": 1}, "mean_difference": -0.94, "mean_absolute_difference_as_percent_of_the_mean_size": 3.3, "mean_absolute_difference_in_changes_between_members_as_percent_of_their_mean_size": 8.4}, "CCSD(T) against ωB97M-V": {"on_each_member's_sign": {"agree": 4, "disagree": 0}, "on_each_pair's_order": {"agree": 5, "disagree": 0, "too_close_to_tell": 1}, "mean_difference": 2.28, "mean_absolute_difference_as_percent_of_the_mean_size": 7.7, "mean_absolute_difference_in_changes_between_members_as_percent_of_their_mean_size": 3.3}}}, {"quantity": "the product's shortest bond from the centre to that ligand, in Å", "methods_and_checks": ["B3LYP-D4 in C-PCM water, with no outer waters. Each species' form was chosen by ωB97M-V, allowing for outer waters, and so needn't be its lowest without them, or in another method."], "members": [{"member": "Ti", "note": "In [TiF₂(H₂O)₄]²⁺.", "B3LYP-D4": 1.761}, {"member": "Zr", "note": "In [ZrF₂(H₂O)₆]²⁺.", "B3LYP-D4": 1.966}, {"member": "Sn", "note": "In [SnF₂(H₂O)₄]²⁺.", "B3LYP-D4": 1.941}, {"member": "Ce", "note": "In [CeF₂(H₂O)₇]²⁺.", "B3LYP-D4": 2.08}, {"member": "Hf", "note": "In [HfF₂(H₂O)₆]²⁺.", "B3LYP-D4": 1.975}]}]}